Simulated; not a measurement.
{"formula": "C2H8N4O6Zn", "space_group": "P-1", "property": "orbital make-up of the electronic states", "method": {"name": "r²SCAN+rVV10, with Löwdin's projections of the states", "program": "our DFT code", "known_error": "In our tests on 61 crystals, our DFT code and VASP agreed within 0.05 eV on a centre and 1 point on a share nine times in ten, but another choice of orbitals often changes a share by 10 to 60% of itself, and typically moves a centre by 0.1 eV, or by 0.3 for an early metal's d and 0.7 for a metal's p."}, "notes": ["Our DFT code projects the states on free atoms' orbitals, made orthogonal by Löwdin's method, and our own script averages over energy, so counts and shares are approximate.", "A shell's centre is the mean energy of the middle 80% of its filled states, over all its element's atoms, and its marks are the means around their 10% and 90% points. Its count includes its share of the bonds, so a formally empty shell has one too.", "In our tests against measurement (in arXiv:1505.05245 and arXiv:2007.11150), r²SCAN put the d states of Zn and Cd 1.6 to 3.2 eV too high.", "Energies are from the valence-band top, and states are counted down to −12 eV, or −17 for Zn 3d. A shell may have gaps between its marks, so its centre is a mean and needn't be a level. Weight in a distant band can pull a mark far out, and the centre too.", "The shares of the highest filled and the lowest empty state are means over any states that are degenerate with them. Those within 0.3 eV can differ, since a flatter band nearby can outweigh that state.", "The rest of the states lies in shells that aren't named, such as most elements' outer s, or in no orbital, as between the atoms. Most metals' empty p shells aren't projected on, so their neighbours' counts and shares take in part of that weight.", "The remaining notes are on the crystal's structure and ground state.", "In a crystal of molecules, the gap in r²SCAN+rVV10 was typically 35 to 45% narrower than by G₀W₀ in our tests."], "caution": "Some of these results are doubtful; see the notes after them.", "values": {"filled_shells": {"Zn 3d": {"electrons_per_atom": 10.0, "centre_eV": -3.37, "lower_mark_eV": -5.0, "upper_mark_eV": -1.1}, "C 2p": {"electrons_per_atom": 2.2, "centre_eV": -5.8, "lower_mark_eV": -10.8, "upper_mark_eV": -0.8}, "O 2p": {"electrons_per_atom": 5.0, "centre_eV": -3.29, "lower_mark_eV": -7.2, "upper_mark_eV": -0.6}, "N 2p": {"electrons_per_atom": 3.4, "centre_eV": -3.81, "lower_mark_eV": -9.8, "upper_mark_eV": -0.7}, "H 1s": {"electrons_per_atom": 0.4, "centre_eV": -6.67, "lower_mark_eV": -7.8, "upper_mark_eV": -3.6}}, "shares_within_0.3_eV_of_the_valence_band_top_percent": {"O 2p": 54, "N 2p": 19, "Zn 3d": 19, "C 2p": 2, "the rest": 6}, "shares_within_0.3_eV_of_the_conduction_band_bottom_percent": {"C 2p": 37, "N 2p": 32, "O 2p": 25, "H 1s": 1, "the rest": 4}, "shares_of_the_highest_filled_state_percent": {"O 2p": 44, "N 2p": 26, "Zn 3d": 18, "C 2p": 5, "the rest": 7}, "shares_of_the_lowest_empty_state_percent": {"C 2p": 36, "N 2p": 30, "O 2p": 26, "H 1s": 2, "the rest": 5}}, "structure": {"cell": {"a": 7.065, "b": 7.38, "c": 8.748, "alpha": 96.11, "beta": 113.56, "gamma": 108.05}, "sites": [["Zn", "2i", 0.2434, 0.3029, 0.2698], ["C", "2i", 0.3399, 0.5443, 0.7582], ["C", "2i", 0.4976, 0.6909, 0.9276], ["O", "2i", 0.0931, 0.8621, 0.8559], ["O", "2i", 0.1851, 0.5479, 0.2002], ["O", "2i", 0.2855, 0.0494, 0.328], ["O", "2i", 0.3031, 0.2328, 0.0494], ["O", "2i", 0.3451, 0.0015, 0.6465], ["O", "2i", 0.4281, 0.7316, 0.0331], ["N", "2i", 0.0674, 0.3213, 0.5416], ["N", "2i", 0.1296, 0.4176, 0.7016], ["N", "2i", 0.2344, 0.3882, 0.5036], ["N", "2i", 0.4071, 0.5276, 0.6371], ["H", "2i", 0.0742, 0.5892, 0.2183], ["H", "2i", 0.1524, 1.0027, 0.9179], ["H", "2i", 0.1969, 0.8068, 0.9248], ["H", "2i", 0.2307, 0.61, 0.1217], ["H", "2i", 0.2021, 0.8918, 0.6112], ["H", "2i", 0.2994, 0.0448, 0.4437], ["H", "2i", 0.3862, 0.0902, 0.7559], ["H", "2i", 0.4228, 0.038, 0.3317]], "relaxed_in": "r²SCAN+rVV10", "starting_structure": "a measured one from the Crystallography Open Database"}, "ground_state": {"method": "r²SCAN+rVV10", "program": "our DFT code", "energy_above_hull_meV_per_atom": 139, "magnetic_order": "none"}, "notes_on_the_results": {"notes": ["What a shell has below the lowest energy that is counted, as in the 2s bands of N, O and F, is left out, so its count can be short. That limit may run through a band here, so the marks and centres of C 2p may depend on it.", "The remaining notes are on the crystal's structure and ground state.", "Its volume ends 6% smaller than in the measured structure from which it began. The calculation leaves out thermal and zero-point expansion."]}, "run_times": {"this_property": ["Our DFT code, r²SCAN+rVV10 single point with density of states (42 atoms, 80 k-points, 560-point k-mesh for the density of states): 2.6 min on 16 vCPUs (Intel Xeon)."]}}